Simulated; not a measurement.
{"film": "amorphous In–Hf oxide (In:Hf = 5:1)", "defect": "one added H", "series": "Added H atoms in amorphous In–Hf oxide (In:Hf = 5:1), from site to site", "method": "Plane-wave PAW DFT in our DFT code, at the one k-point (¼, ¼, ¼) and at the film's own fixed lattice. r²SCAN found the structures, with the middle of a smooth cutoff at 330 eV in the searches and then at 540 eV. HSE06, DD-PBE0 and HISS are single points at those structures, at 510 eV. DD-PBE0 has 1/ε∞ = 0.243 of exact exchange, by the film's calculated ε∞, and HISS is a double range-separated hybrid. An even number of electrons was relaxed without spin, and then tested for a lower magnetic state in r²SCAN, but in the hybrids only at saddles with a narrow gap. \"HSE06, relaxed\" is no single point, but has each structure converged again in HSE06. At each charge DFT relaxed starting structures about the site, and for a full shell that stayed there a learned potential proposed more. The lowest form at the site was taken, which needn't be the lowest in the cell. Where hops were searched, it then settled, step by step, into any lower minimum that it reaches with its electrons kept, either over less than 0.2 eV or, if that minimum is no hop away, by a way no higher than its lowest hop. Values are for the settled form unless they say otherwise. H was searched throughout one sphere, of radius 3.5 Å about an O, so its forms lie at different places. At +1 it's a hydroxyl. At −1 it was searched as H⁻ on metal, and separately as a hydroxyl beside two electrons that metals trap within 4.2 Å of the H, and a level takes the lower of those in each method unless it says otherwise. That second search mostly began by drawing two metals together as the O between them made way, or by making room for a lone pair on any Sn, Sb or Ge. It had no learned potential, hops or settling, so how fast its form arises is unknown, and charge 0 wasn't started from it. A hop moves an O or H by over 1.5 Å to another site, or changes what an H is bonded to. It keeps any trapped electrons at every minimum and saddle on its way, and in r²SCAN has a barrier back of at least 0.15 eV. Its barrier is r²SCAN's highest saddle over the start, with no zero-point energy or correction for images. Where it has several, those within 0.1 eV of that one were tested too, and some lower ones, as where its prefactor is large. Its rate adds the waiting time over any of them that lengthens the wait by a quarter or more in some method. An untested one may still be the slowest. A rate is along that one way, and counts no time in any minimum but the start. A hop's end may fall further. A single hop may be undone, so these aren't the activation energies of diffusion. Climbing-image nudged elastic bands (NEBs) ran towards the likeliest neighbouring minima. A saddle was sought at each hump, and any that converged was relaxed down both sides, until saddles, or NEBs with no hump, joined the two ends, or a few rounds had run. The lowest hops found are given, with each sort of end in turn. Rates are from harmonic transition-state theory with quantum modes and no thermal expansion, times Skodje and Truhlar's tunnelling factor for a parabolic barrier. A prefactor is one saddle's rate divided by exp(−barrier/kT), so it includes the zero-point energy, which the barrier leaves out. Every method's rate has r²SCAN's prefactor, in which any other mode within 15 cm⁻¹ of zero counts as 15. The modes are the whole cell's, at the lower cutoff. Structures and charges are r²SCAN's. A metal counts as bonded to O and to H within 2.65 and 2.45 Å for In and 2.75 and 2.45 Å for Hf. A bond to O is broken or made if it passes that by 0.15 Å on both sides. Coordinates are in Å from the O, the vacant site, the H or the middle of two H.", "film's_making": "The film is modelled by 6 cubic and periodic cells of 155 atoms, with no surface and no hydrogen of their own. They're fully oxidised (In at +3, Hf at +4), so no cation dopes them, and they have no carriers. A learned potential cooled each from a melt, at 30 K/ps from 1,900 to 700 K, at no pressure. Its cations began mixed at random, and cells so small can't show whether they would separate. 5 more of this film's cells were dropped for beginning to crystallise. r²SCAN relaxed the cells to zero pressure, though a cube keeps a shear stress, mostly of 1 to 2 GPa, and aged them: it put a vacancy (neutral, and +2) or a proton at each O, or a hydride beside each metal atom, relaxed, undid that and relaxed again, and kept forms that were over 0.04 eV lower with no O–O or metal–metal bond. A wider search can still find lower ones. A sputtered or ALD film isn't made so, and its structure may differ.", "known_errors": "A random sample of defects was repeated, across some tens of amorphous oxides of In or Sn with various other cations. At the same structures, 55 r²SCAN barriers differed in VASP by 0.04 eV (root mean square; 5% of their mean). Against the RPA at the same structures, 227 barriers differed by 14% of their mean in r²SCAN, 8% in HSE06, 7% in DD-PBE0 and 18% in HISS (root mean squares). On average r²SCAN's were 7% lower, and HISS's 7% higher. The following tests are of the same methods in amorphous In–Ga–Zn oxides, and not in this film. At 34 sites r²SCAN's search was repeated with twice the effort and another seed. Of their 50 lowest barriers, 37 stayed within 0.05 eV. The rest moved by a median of 24%, and three several-fold, mostly as the defect began in another form. At the full cutoff and with opposite finite differences, 12 hops' r²SCAN prefactors moved by 0.08 of a decade (root mean square; 20%), but the harmonic approximation itself wasn't tested. Converged again in cells eight times as large, in r²SCAN at the lower cutoff, 61 barriers moved by 0.10 eV (root mean square; 12% of their mean), and most where the defect rearranges the film widely. Nine more had saddles whose filled level lay over r²SCAN's conduction edge or within 0.3 eV of it, and at least four of those ionised. Even with their electrons kept at the defect, the nine fell by 25% on average (17% in HSE06 at those structures), and two by over 75%. ", "lab_check": "Nothing that this method gives for defects in this film has been checked against measurements. Against six measured amorphous oxides with Sn or Mg, HSE06's gaps were on average 31% too narrow, and HISS's and DD-PBE0's 12 and 15% off (root mean squares). What follows is of the same method in oxides of In, Ga and Zn alone. We found no measurement of single hops in a film, or of H⁻'s, so only H⁺'s long-range diffusion was tested. For H⁺ in crystalline In₂O₃, HSE06's diffusivity at 450 °C was 6 times the measured one, within our bar of 30 times, but its activation energy was 44% (0.21 eV) too high, which misses our bar of 25%. In amorphous InGaZnO₄, HSE06's diffusivity (a geometric mean of eight cells) was off from four measured ones by a factor of 12 (from the logarithms' root mean square), within the bar of 30, being about 12 times too low at 100 °C and 19 times too high at 400. Its activation energy was 54% (0.44 eV) over the slope through those four, which misses the bar of 25%, and the other methods' were 46 to 68% over. The search was widened after the first comparison, in which HSE06 had a factor of 14 and 61%. The four are from one study, by way of a later paper's figure, of films rich in H whose ratio we took to be 1:1:1, and don't lie on one line: deuterium's slope up to 200 °C is 0.89 eV, and H's from 300 °C is 1.29. In crystalline ZnO, where we set no bar as measured slopes disagree, HSE06's diffusivity at 300 °C was about 85 times two measured ones, which traps may lower. Models of films' anneals and transistors' drift that were built on like calculations have missed their tests against measurements.", "cell": {"atoms": "In50 Hf10 O95", "side_Å": 12.74, "film's_density_g/cm³": 7.47}, "site": "cell 4, site 113, an O that was chosen at random, apart from its cell's others", "charges": [{"charge": "+1", "start": {"hydrogen_is": "a hydroxyl", "hydrogen": [{"nearest_O_Å": 1.046, "next_O_Å": 1.42, "between_those_O_Å": 2.47, "nearest_O's_metals": "Hf at 2.17 Å (6 O), In at 2.20 Å (6 O), In at 2.26 Å (6 O)", "Bader_charge_e": 0.63}]}, "search": "28 relaxations at neighbouring places, 60 NEBs and 68 saddles", "hops": [{"hop": "the proton moves to another O", "saddles_on_the_way": 1, "H_moves_Å": [2.9], "film's_change": {"furthest_move": "In by 0.39 Å", "bonds_broken": "2 In–O"}, "saddle": {"its_unstable_mode_moves_most": "H", "hydrogen": [{"nearest_O_Å": 1.194, "next_O_Å": 1.28, "between_those_O_Å": 2.41, "nearest_O's_metals": "In at 2.11 Å (5 O), In at 2.12 Å (6 O), In at 2.12 Å (6 O)", "Bader_charge_e": 0.6}], "atoms_within_3.5_Å_of_the_moving_H_xyz": "H 0.00 0.00 0.00; O 0.60 0.36 0.96; O -1.06 -0.24 -0.68; In -1.45 0.46 1.49; O 1.53 0.77 -1.44; Hf -0.23 0.42 -2.48; In 1.53 -1.12 2.16; In 1.87 2.05 0.86; O -1.49 2.46 0.75; O -0.53 -2.91 0.75; O 0.72 -1.70 -2.49; O -0.56 -1.11 2.89; In 2.60 -1.16 -1.51; In -0.35 -3.09 -1.35; O 3.16 -1.14 0.63", "imaginary_wavenumber_cm⁻¹": 1072}, "end": {"hydrogen_is": "a hydroxyl", "hydrogen": [{"nearest_O_Å": 0.977, "next_O_Å": 1.95, "between_those_O_Å": 2.92, "nearest_O's_metals": "Hf at 2.25 Å (6 O), In at 2.34 Å (6 O), In at 2.36 Å (6 O)", "Bader_charge_e": 0.58}]}, "end_over_the_start_eV": {"r²SCAN": 0.48, "HSE06": 0.46, "DD-PBE0": 0.46, "HISS": 0.41, "HSE06, relaxed": 0.46}, "barrier_eV": {"r²SCAN": 1.05, "HSE06": 1.04, "DD-PBE0": 1.04, "HISS": 1.06, "HSE06, relaxed": 1.04}, "barrier's_range_across_methods": {"eV": 0.02, "percent_of_their_mean": 2}, "zero-point_change_eV": -0.09, "rates": {"100 °C": {"prefactor_THz": 2200.0, "log10_of_the_rate_per_second": {"r²SCAN": 1.1, "HSE06": 1.3, "DD-PBE0": 1.3, "HISS": 1.0, "HSE06, relaxed": 1.3}, "range_in_decades": 0.3, "H's_rate_over_D's": 3.7}, "250 °C": {"prefactor_THz": 810.0, "log10_of_the_rate_per_second": {"r²SCAN": 4.8, "HSE06": 4.9, "DD-PBE0": 4.9, "HISS": 4.7, "HSE06, relaxed": 4.9}, "range_in_decades": 0.2, "H's_rate_over_D's": 2.3}, "400 °C": {"prefactor_THz": 530.0, "log10_of_the_rate_per_second": {"r²SCAN": 6.8, "HSE06": 6.9, "DD-PBE0": 6.9, "HISS": 6.8, "HSE06, relaxed": 6.9}, "range_in_decades": 0.2, "H's_rate_over_D's": 1.9}}}, {"hop": "the proton moves to another O", "saddles_on_the_way": 1, "H_moves_Å": [3.37], "film's_change": {"furthest_move": "In by 1.07 Å", "move_over_0.5_Å": "2 In and 1 O", "bonds_broken": "4 In–O", "bonds_made": "2 In–O"}, "saddle": {"its_unstable_mode_moves_most": "H", "hydrogen": [{"nearest_O_Å": 1.199, "next_O_Å": 1.26, "between_those_O_Å": 2.46, "nearest_O's_metals": "In at 2.15 Å (6 O), In at 2.24 Å (6 O), Hf at 2.26 Å (6 O)", "Bader_charge_e": 0.61}], "atoms_within_3.5_Å_of_the_moving_H_xyz": "H 0.00 0.00 0.00; O -0.87 -0.50 -0.66; O 0.90 0.47 0.74; In -0.75 0.99 1.99; In 0.09 0.16 -2.48; In -0.08 -2.60 -0.63; O -1.96 -0.68 1.94; O 0.51 -2.38 1.48; O -1.42 2.47 0.36; Hf 2.05 -1.00 1.94; O 0.78 -1.81 -2.41; O 2.01 0.82 -2.37; O 0.47 -0.32 3.26; O 1.39 2.94 -0.73; Hf 2.25 2.29 0.98; Hf -2.94 -0.87 -1.49; O 3.29 -0.99 0.14", "imaginary_wavenumber_cm⁻¹": 938}, "end": {"hydrogen_is": "a hydroxyl", "hydrogen": [{"nearest_O_Å": 0.993, "next_O_Å": 1.71, "between_those_O_Å": 2.7, "nearest_O's_metals": "In at 2.19 Å (6 O), Hf at 2.23 Å (7 O), Hf at 2.28 Å (6 O)", "Bader_charge_e": 0.62}]}, "end_over_the_start_eV": {"r²SCAN": 0.5, "HSE06": 0.41, "DD-PBE0": 0.42, "HISS": 0.27, "HSE06, relaxed": 0.4}, "barrier_eV": {"r²SCAN": 1.07, "HSE06": 1.01, "DD-PBE0": 1.02, "HISS": 0.98, "HSE06, relaxed": 1.01}, "barrier's_range_across_methods": {"eV": 0.1, "percent_of_their_mean": 10}, "zero-point_change_eV": -0.07, "rates": {"100 °C": {"prefactor_THz": 240.0, "log10_of_the_rate_per_second": {"r²SCAN": -0.1, "HSE06": 0.7, "DD-PBE0": 0.6, "HISS": 1.2, "HSE06, relaxed": 0.7}, "range_in_decades": 1.3, "H's_rate_over_D's": 2.5}, "250 °C": {"prefactor_THz": 130.0, "log10_of_the_rate_per_second": {"r²SCAN": 3.8, "HSE06": 4.4, "DD-PBE0": 4.3, "HISS": 4.7, "HSE06, relaxed": 4.4}, "range_in_decades": 1.0, "H's_rate_over_D's": 2.0}, "400 °C": {"prefactor_THz": 98.0, "log10_of_the_rate_per_second": {"r²SCAN": 5.9, "HSE06": 6.4, "DD-PBE0": 6.3, "HISS": 6.7, "HSE06, relaxed": 6.4}, "range_in_decades": 0.7, "H's_rate_over_D's": 1.7}}}, {"hop": "the proton moves to another O", "saddles_on_the_way": 1, "at_the_highest": "H turns on its O", "H_moves_Å": [3.03], "film's_change": {"furthest_move": "O by 0.65 Å", "move_over_0.5_Å": "2 O", "bonds_broken": "3 In–O"}, "saddle": {"its_unstable_mode_moves_most": "H", "hydrogen": [{"nearest_O_Å": 0.997, "next_O_Å": 1.68, "between_those_O_Å": 2.58, "nearest_O's_metals": "In at 2.12 Å (6 O), In at 2.19 Å (5 O), In at 2.34 Å (6 O)", "Bader_charge_e": 0.6}], "atoms_within_3.5_Å_of_the_moving_H_xyz": "H 0.00 0.00 0.00; O 0.58 -0.69 0.42; O -1.55 0.63 -0.18; In -1.45 -1.50 0.33; In 2.18 0.71 0.31; O 0.85 2.07 1.39; O 1.31 2.02 -1.36; In -0.34 2.84 -0.12; O 1.44 -1.07 -2.23; O -1.46 -2.03 -1.68; In 1.59 -2.60 1.33; O -2.06 -0.12 2.65; O -0.50 -2.78 1.85; In -2.46 1.13 -2.12; O -0.84 0.59 -3.34", "imaginary_wavenumber_cm⁻¹": 250}, "end": {"hydrogen_is": "a hydroxyl", "hydrogen": [{"nearest_O_Å": 1.006, "next_O_Å": 1.75, "between_those_O_Å": 2.75, "nearest_O's_metals": "In at 2.13 Å (6 O), In at 2.15 Å (6 O), In at 2.24 Å (6 O)", "Bader_charge_e": 0.61}]}, "end_over_the_start_eV": {"r²SCAN": 0.53, "HSE06": 0.56, "DD-PBE0": 0.56, "HISS": 0.58, "HSE06, relaxed": 0.56}, "barrier_eV": {"r²SCAN": 1.26, "HSE06": 1.26, "DD-PBE0": 1.27, "HISS": 1.28, "HSE06, relaxed": 1.25}, "barrier's_range_across_methods": {"eV": 0.03, "percent_of_their_mean": 2}, "zero-point_change_eV": -0.01, "rates": {"100 °C": {"prefactor_THz": 26.0, "log10_of_the_rate_per_second": {"r²SCAN": -3.6, "HSE06": -3.7, "DD-PBE0": -3.7, "HISS": -3.9, "HSE06, relaxed": -3.5}, "range_in_decades": 0.4, "H's_rate_over_D's": 1.0}, "250 °C": {"prefactor_THz": 31.0, "log10_of_the_rate_per_second": {"r²SCAN": 1.4, "HSE06": 1.3, "DD-PBE0": 1.3, "HISS": 1.2, "HSE06, relaxed": 1.4}, "range_in_decades": 0.3, "H's_rate_over_D's": 1.1}, "400 °C": {"prefactor_THz": 36.0, "log10_of_the_rate_per_second": {"r²SCAN": 4.1, "HSE06": 4.1, "DD-PBE0": 4.1, "HISS": 4.0, "HSE06, relaxed": 4.2}, "range_in_decades": 0.2, "H's_rate_over_D's": 1.1}}}], "notes": ["It also shifts to and from a neighbouring place, over less than 0.2 eV and with too low a barrier back to count as a hop."]}, {"charge": "−1", "start": {"hydrogen_is": "H on metal", "hydrogen": [{"nearest_O_Å": 2.435, "its_metals": "In at 1.82 Å (5 O), In at 2.04 Å (5 O)", "Bader_charge_e": -0.47}]}, "search": "43 relaxations at neighbouring places, 17 NEBs and 24 saddles", "ionising": "It can give electrons to the conduction band, as it becomes a hydroxyl. In r²SCAN the lowest such way found has its top 1.04 eV over the start. That is only an upper bound, and has no rate, since the band lies well over its true edge at this k-point. That way is lower than any hop that was found at this charge, so in r²SCAN it would probably ionise first.", "hops": [{"hop": "H moves among the metals", "saddles_on_the_way": 3, "H_moves_Å": [5.28], "film's_change": {"furthest_move": "O by 1.16 Å", "move_over_0.5_Å": "9 O and 1 In", "bonds_broken": "8 In–O", "bonds_made": "4 In–O and 1 Hf–O"}, "saddle": {"its_unstable_mode_moves_most": "H", "hydrogen": [{"nearest_O_Å": 1.867, "its_metals": "In at 1.65 Å (4 O), In at 2.11 Å (6 O), In at 2.42 Å (6 O)", "Bader_charge_e": -0.31}], "atoms_within_3.5_Å_of_the_moving_H_xyz": "H 0.00 0.00 0.00; In 0.81 -0.46 -1.36; O -0.07 1.02 1.56; In -1.54 -0.67 1.28; O -0.96 -2.07 -0.30; In -0.85 2.26 -0.05; O 0.66 1.78 -1.61; O -2.44 0.61 -0.16; O 1.54 -2.17 0.83; O 2.79 -0.33 -0.91; In 1.56 -0.91 2.56; O -0.59 -1.36 2.99", "imaginary_wavenumber_cm⁻¹": 206}, "end": {"hydrogen_is": "H on metal", "hydrogen": [{"nearest_O_Å": 2.171, "its_metals": "In at 1.83 Å (5 O), In at 2.01 Å (4 O)", "Bader_charge_e": -0.39}]}, "end_over_the_start_eV": {"r²SCAN": 0.59, "HSE06": 0.51, "DD-PBE0": 0.52, "HISS": 0.5, "HSE06, relaxed": 0.46}, "barrier_eV": {"r²SCAN": 1.1, "HSE06": 1.07, "DD-PBE0": 1.08, "HISS": 1.18, "HSE06, relaxed": 1.08}, "barrier's_range_across_methods": {"eV": 0.11, "percent_of_their_mean": 10}, "zero-point_change_eV": 0.02, "rates": {"100 °C": {"prefactor_THz": 1.0, "log10_of_the_rate_per_second": {"r²SCAN": -2.8, "HSE06": -2.5, "DD-PBE0": -2.6, "HISS": -4.0, "HSE06, relaxed": -2.5}, "range_in_decades": 1.5, "H's_rate_over_D's": 1.0}, "250 °C": {"prefactor_THz": 1.3, "log10_of_the_rate_per_second": {"r²SCAN": 1.6, "HSE06": 1.8, "DD-PBE0": 1.7, "HISS": 0.7, "HSE06, relaxed": 1.8}, "range_in_decades": 1.0, "H's_rate_over_D's": 1.1}, "400 °C": {"prefactor_THz": 1.5, "log10_of_the_rate_per_second": {"r²SCAN": 4.0, "HSE06": 4.1, "DD-PBE0": 4.1, "HISS": 3.3, "HSE06, relaxed": 4.1}, "range_in_decades": 0.8, "H's_rate_over_D's": 1.1}}}, {"hop": "H moves among the metals", "saddles_on_the_way": 3, "H_moves_Å": [3.84], "film's_change": {"furthest_move": "O by 1.96 Å", "move_over_0.5_Å": "7 O and 1 In", "bonds_broken": "7 In–O", "bonds_made": "7 In–O and 1 Hf–O"}, "saddle": {"its_unstable_mode_moves_most": "H", "hydrogen": [{"nearest_O_Å": 2.221, "its_metals": "In at 1.79 Å (5 O), In at 1.86 Å (5 O)", "Bader_charge_e": -0.41}], "atoms_within_3.5_Å_of_the_moving_H_xyz": "H 0.00 0.00 0.00; In -1.71 -0.53 -0.11; In 1.05 0.84 -1.28; O 2.02 0.57 0.72; O -0.71 -0.73 -2.09; O -1.04 -0.53 2.04; In 0.50 1.18 2.13; O -0.27 2.44 0.62; In 2.08 -1.58 1.17; O 1.88 -2.02 -0.89; O -2.65 1.12 -1.22; In 0.12 -2.70 -2.05; In -1.36 2.93 -1.01; O 0.09 2.30 -2.55", "imaginary_wavenumber_cm⁻¹": 144}, "end": {"hydrogen_is": "H on metal", "hydrogen": [{"nearest_O_Å": 2.37, "its_metals": "In at 1.88 Å (6 O), In at 1.97 Å (5 O), In at 2.27 Å (5 O)", "Bader_charge_e": -0.49}]}, "end_over_the_start_eV": {"r²SCAN": 0.69, "HSE06": 0.87, "DD-PBE0": 0.86, "HISS": 1.2, "HSE06, relaxed": 0.84}, "barrier_eV": {"r²SCAN": 1.57, "HSE06": 1.62, "DD-PBE0": 1.62, "HISS": 1.78, "HSE06, relaxed": 1.6}, "barrier's_range_across_methods": {"eV": 0.21, "percent_of_their_mean": 13}, "zero-point_change_eV": -0.01, "rates": {"100 °C": {"prefactor_THz": 9.0, "log10_of_the_rate_per_second": {"r²SCAN": -8.3, "HSE06": -8.9, "DD-PBE0": -8.9, "HISS": -11.1, "HSE06, relaxed": -8.6}, "range_in_decades": 2.8, "H's_rate_over_D's": 1.0}, "250 °C": {"prefactor_THz": 10.0, "log10_of_the_rate_per_second": {"r²SCAN": -2.2, "HSE06": -2.6, "DD-PBE0": -2.6, "HISS": -4.1, "HSE06, relaxed": -2.4}, "range_in_decades": 2.0, "H's_rate_over_D's": 1.0}, "400 °C": {"prefactor_THz": 11.0, "log10_of_the_rate_per_second": {"r²SCAN": 1.2, "HSE06": 0.9, "DD-PBE0": 0.9, "HISS": -0.3, "HSE06, relaxed": 1.1}, "range_in_decades": 1.5, "H's_rate_over_D's": 1.0}}}]}], "note_on_the_runs": "A run of rough relaxations has up to four, with the time of all and the steps of the longest.", "run_times": ["rough r²SCAN relaxations of a search, in our DFT code, 20 runs (156 atoms): 161 to 1,048 s each on 4 vCPUs (AMD EPYC, Intel Xeon).", "rough r²SCAN bands, with their saddles and descents, in our DFT code, 77 runs (156 atoms): 251 to 5,411 s each on 4 vCPUs (AMD EPYC, Intel Xeon).", "r²SCAN saddle search and single point, in our DFT code, 6 runs (156 atoms): 242 to 537 s each on 8 vCPUs (AMD EPYC).", "single points in HSE06, DD-PBE0, HISS, with the search for lower states, in our DFT code, 10 runs (156 atoms): 46 to 66 s each on one H100.", "HSE06 saddle search and single point, in our DFT code, 5 runs (156 atoms): 29 to 38 s each on one H100.", "r²SCAN relaxation and single point, in our DFT code, 5 runs (156 atoms): 205 to 350 s each on 8 vCPUs (AMD EPYC).", "HSE06 relaxation and single point, in our DFT code, 5 runs (156 atoms): 24 to 35 s each on one H100.", "the whole cell's rough r²SCAN force constants, by finite differences, in our DFT code, 7 runs (156 atoms): 176 to 218 s each on one H100."]}